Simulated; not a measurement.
{"step": "Ir(CH2CHCH2)* + O* → Ir(CH2CCH2)* + OH*", "face": "Ir(211)", "about": "Part of a network of reactions for the thermal atomic layer deposition of Ir on itself. The slab was cut from the crystal at rev-vdW-DF2's lattice (a = 3.859 Å), and is 8.5 Å thick, with its lowest 50% of atoms held. It has (111) terraces three atoms wide, between (100) steps. In rev-vdW-DF2's tests of this slab with Cl, CO and an adatom, a finer k-mesh than the energies' moved an energy of adsorption by up to 0.008 eV (0.4%), a wider cell (where the site was the same) by 0.009 eV (0.5%), and more held layers by 0.02 eV (1.2%), where the percentages are of those energies' mean size.", "method": "Plane-wave PAW DFT in our DFT code. rev-vdW-DF2 made the structures and vibrations, from starts that learned potentials proposed, and r²SCAN+rVV10, optB88-vdW and RPBE are single points on those structures. optB88-vdW is close kin to rev-vdW-DF2, so their agreement shows little, and RPBE has no dispersion, so it binds large fragments too weakly. A star marks what is adsorbed. Each fragment is alone in its cell on a clean face, where a film that grows is crowded and rough. Energies are electronic, with no zero-point energy unless they say so. The slab is Ir72, with its lowest 36 atoms held, in a cell of 1.09 nm² by 25 Å, with a dipole correction. Its k-mesh is 2×2 shifted for structures and 3×3 shifted for energies, which are extrapolated from a Gaussian smearing of 0.2 eV. Each energy had a search for lower electronic states. rev-vdW-DF2's also tested for a magnet, and the other methods have spin only where it found one. Wavenumbers are with the slab held still, so by the reduced mass the stretch of a bond to one of its atoms is too low, by up to about half where that atom is much the lighter. Reactants and products are each at their lowest found, and apart, from runs that aren't among those timed here. Atoms count as bonded within 1.22 times the sum of their covalent radii plus 0.1 Å, and hollows of different stacking aren't told apart.", "search": "The learned potential PET-MAD began 18 scans and 40 guesses with the bonds half made, and refined the lowest, which it also tried at 24 other places. Another learned potential climbed from 32 copies of the lowest tops. DFT tried 1 of the lowest paths, and a lower one may exist. Moves between sites and conformers are taken to be faster than the step. One calculator jumped between all these structures, which is the likely cause of any warning on its trajectory's energy.", "known_errors": ["Against 15 barriers of small molecules on Ru, Rh, Ir and NiAl, derived from measurements (three are those of functionals that match molecular beams, one of them RPBE), the mean absolute error was 0.41 eV (46% of the mean size) in rev-vdW-DF2, 0.50 (55%) in r²SCAN+rVV10, 0.35 (39%) in optB88-vdW and 0.16 (18%) in RPBE. On average rev-vdW-DF2 put the 7 from the gas 0.56 eV (77%) too low, the 5 splittings on the surface 0.29 eV (31%) too low and the 3 recombinations 0.28 eV (22%) too high. In rev-vdW-DF2, 29 differences between them of over 0.2 eV (0.87 on average) were 58% off, and 86% had the right sign. So rev-vdW-DF2 missed our pass mark (0.2 eV and 25%, with differences under 50% off and 85% right in sign). RPBE met it. Trends between faces are barely tested. No measured case had a halogen, a precursor or a large ligand, or was on Mo or a silicide.", "In all 26 whole reactions that were checked against tabulated enthalpies (of metal halides, carbonyls and RuO₄), all four methods put the way from the gaseous precursor to the film too far uphill, by a mean 1.6 to 1.9 eV a molecule (47% to 57% of the mean size). Their spread doesn't show this error, and how it's shared among the steps is unknown.", "A random 162 steps were searched again on PET-MAD alone, about three times as hard and from another seed. In rev-vdW-DF2 its top was over 0.1 eV lower (about 14% of a typical barrier) in 24, and that much higher in 11. Only 10 of the lower ones were converged saddles that lead to the products, and those were at most 0.5 eV lower.", "As a test of the program alone, VASP made r²SCAN+rVV10 single points on the same structures for 1099 steps of smaller fragments without spin. Its barriers differed from our DFT code's by a mean 0.004 eV (0.6% of their mean size), and by at most 0.03."], "outcome": "The top is a saddle that was converged on DFT's forces, with a negative curvature along its mode. DFT relaxations from its two sides gave the structures before and after it. Those could stop at 0.05 eV/Å, so either may be a shelf and no true minimum.", "top_above_the_reactants_eV": {"rev-vdW-DF2": 1.69, "r²SCAN+rVV10": 1.75, "optB88-vdW": 1.77, "RPBE": 2.01, "range": "0.32 eV, 18% of their mean size (0.08 eV without RPBE)"}, "reaction_energy_eV": {"rev-vdW-DF2": 0.11, "r²SCAN+rVV10": 0.06, "optB88-vdW": 0.17, "RPBE": 0.28, "range": "0.22 eV, 142% of their mean size (0.11 eV without RPBE)", "signs": "agree"}, "rates": {"about": "By transition-state theory, at kT/h over the highest in free energy of the top and the two sides, with no tunnelling, diffusion or count of equivalent paths. Where two fragments meet, a constant is per site, and is to be multiplied by both coverages. The adsorbate's atoms vibrate harmonically on a rigid slab, with imaginary modes and those under 50 cm⁻¹ raised to that, which understates the entropy of what is loosely bound.", "°C": [200, 300, 400], "forward": {"rev-vdW-DF2_zero_point_change_to_the_top_eV": -0.17, "rev-vdW-DF2_prefactor_over_the_top_at_300_°C_per_s": "2.7e+12", "log10_rate_constant_per_s": {"rev-vdW-DF2": [-3.7, -0.9, 1.2], "r²SCAN+rVV10": [-4.5, -1.5, 0.7], "optB88-vdW": [-4.6, -1.6, 0.6], "RPBE": [-7.2, -3.7, -1.2], "range": [3.5, 2.8, 2.4], "range_without_RPBE": [0.9, 0.7, 0.6]}}, "backward": {"rev-vdW-DF2_zero_point_change_to_the_top_eV": -0.13, "rev-vdW-DF2_prefactor_over_the_top_at_300_°C_per_s": "3.0e+12", "log10_rate_constant_per_s": {"rev-vdW-DF2": [-3.0, -0.3, 1.6], "r²SCAN+rVV10": [-4.3, -1.3, 0.7], "optB88-vdW": [-3.1, -0.4, 1.5], "RPBE": [-4.6, -1.6, 0.5], "range": [1.6, 1.3, 1.1], "range_without_RPBE": [1.3, 1.0, 0.9]}}}, "in_rev-vdW-DF2": {"apart": {"Ir(CH2CHCH2)*": "Ir to 5 Ir; C to 1 Ir", "O*": "O to 2 Ir", "Ir(CH2CCH2)*": "Ir to 5 Ir; C to 1 Ir (×2)", "OH*": "O to 2 Ir"}, "along_the_path": {"before": {"eV_against_the_top_on_the_structures_mesh": -1.43, "parting_C5–H6_Å": 1.09, "forming_H6–O10_Å": 3.33, "bonded": "Ir to 5 Ir; O to 2 Ir"}, "top": {"eV_against_the_top_on_the_structures_mesh": 0.0, "parting_C5–H6_Å": 1.34, "forming_H6–O10_Å": 1.26, "bonded": "Ir to 5 Ir; C to 1 Ir; O to 2 Ir"}, "after": {"eV_against_the_top_on_the_structures_mesh": -0.72, "parting_C5–H6_Å": 2.41, "forming_H6–O10_Å": 0.98, "bonded": "Ir to 5 Ir; C to 1 Ir; O to 2 Ir"}}, "at_the_top": {"bonds_to_the_slab_Å": {"Ir1–Ir(s)": [2.58, 2.58, 2.62, 2.62, 2.82], "C5–Ir(s)": [2.4], "O10–Ir(s)": [2.02, 2.03]}, "own_bonds_Å": {"Ir1–C2": 2.16, "Ir1–C5": 2.16, "C2–C5": 1.45, "C5–H6": 1.34, "Ir1–C7": 2.16, "C5–C7": 1.45, "H6–O10": 1.26}, "bader_charge_e": -0.59, "bader_charges_e": {"Ir1": 0.21, "C2": -0.12, "C5": -0.3, "C7": -0.12, "O10": -0.84}, "work_function_eV": {"clean": 5.53, "with_it": 5.16}, "d_band_centre_of_the_bonded_atoms_when_clean_eV": -2.05, "largest_move_of_a_slab_atom_Å": 0.12, "wavenumbers_cm-1": "1365i 78 113 122 138 185 235 317 336 380 395 413 560 597 659 722 894 913 918 965 1080 1154 1178 1252 1394 1418 2962 2965 3044 3045", "structure_Å": "Ir1 0.00 0.00 0.82; C2 1.70 0.19 2.14; H3 1.40 -0.20 3.12; H4 2.67 -0.16 1.77; C5 1.23 1.51 1.74; H6 2.08 2.55 1.70; C7 -0.15 1.71 2.14; H8 -0.70 2.59 1.77; H9 -0.48 1.33 3.11; O10 2.87 3.51 1.54; Ir(s) 1.26 -0.69 -1.37; Ir(s) -0.93 1.09 -1.37; Ir(s) 1.54 1.89 -0.61; Ir(s) -2.36 -0.70 0.04; Ir(s) -0.22 -2.45 0.04; Ir(s) 4.02 2.73 0.07; Ir(s) 1.87 4.49 0.07"}}, "run_times": ["a search for a fragment's poses with the learned potential PET-MAD (81 atoms): 958 s on 16 vCPUs (Intel Xeon).", "a search for a step's saddles with the learned potential PET-MAD (82 atoms): 783 s on 16 vCPUs (AMD EPYC).", "rev-vdW-DF2 search for a saddle and its ends in our DFT code, with the learned potential PET-MAD choosing the steps (82 atoms): 1,278 s on 16 vCPUs (Intel Xeon).", "rev-vdW-DF2 relaxation of a slab in our DFT code (72 atoms): 37 s on 16 vCPUs (AMD EPYC).", "rev-vdW-DF2 single point on a slab in our DFT code, with a search for lower electronic states, 3 runs (72 to 82 atoms): 23 to 392 s each on 16 vCPUs (AMD EPYC).", "r²SCAN+rVV10 single point on a slab in our DFT code, with a search for lower electronic states, 2 runs (72 to 82 atoms): 120 to 446 s each on 16 vCPUs (AMD EPYC, Intel Xeon).", "optB88-vdW single point on a slab in our DFT code, with a search for lower electronic states, 2 runs (72 to 82 atoms): 48 to 60 s each on 16 vCPUs (AMD EPYC).", "RPBE single point on a slab in our DFT code, with a search for lower electronic states, 2 runs (72 to 82 atoms): 37 to 49 s each on 16 vCPUs (AMD EPYC).", "searches for saddles and their ends with a learned potential, and not DFT (82 atoms): 19 s on one shared H100.", "rev-vdW-DF2 force constants of an adsorbate by finite differences in our DFT code, 2 runs (82 atoms): 862 to 1,000 s each on 16 vCPUs (Intel Xeon)."]}